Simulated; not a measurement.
{"formula": "Na3Co5O10", "space_group": "Cm", "property": "relaxed structure and formation energy", "method": {"name": "r²SCAN+U (U = 2.3 eV on Co)", "program": "dft", "known_error": "On oxides and halides with a U in our tests, it missed measured formation enthalpies by 0.03 eV per atom and volumes by 1% on average. Its competing phases and elements may have used any of our builds. Put on one zero, their energies agreed within 0.13 meV per atom in nine of ten, but about one magnetic run in fifty ended in another state."}, "notes": ["A learned potential took the relaxation's first steps, and DFT finished it. No distortion of lower symmetry was looked for, except any that an order of spins or orbitals brings, so the crystal may be unstable against one.", "The hull is built from a list of measured and predicted phases of these elements, in the same method. Most of those were relaxed by a learned potential and then loosely by DFT, which in a few left the potential's cell as it was.", "The energies of the metals with a U, and of O₂, F₂ and Cl₂, each have a shift that is fitted to measured formation enthalpies.", "A label such as Na1 counts that element's sites, in the structure's order.", "The formation energy is relative to bcc Na, Co's fitted energy and O₂'s fitted energy.", "The relaxed crystal is itself among the listed phases, one from the Materials Project.", "Its gap is called direct or indirect in the zone of the magnetic cell, which is twice as large as the crystal's primitive cell and folds its bands.", "In our tests on oxides, the gap in r²SCAN with a U missed measured ones by 0.5 eV on average, and was about as often too wide as too narrow.", "r²SCAN+U can choose the wrong magnetic order, or give one to a crystal that really has none."], "caution": "Some of these results are doubtful; see the notes after them.", "structure": {"cell": {"a": 4.861, "b": 14.138, "c": 5.689, "beta": 106.82}, "sites": [["Na", "2a", 0, 0, 0], ["Na", "4b", 0.0148, 0.1997, 1.0006], ["Co", "2a", 0.8468, 0, 0.4894], ["Co", "4b", 0.3467, 0.3, 0.4918], ["Co", "4b", 0.3508, 0.1003, 0.5024], ["O", "2a", 0.2404, 0, 0.6729], ["O", "2a", 0.4477, 0, 0.323], ["O", "4b", 0.2426, 0.2007, 0.6765], ["O", "4b", 0.2442, 0.4001, 0.6744], ["O", "4b", 0.4487, 0.1985, 0.3138], ["O", "4b", 0.4629, 0.3994, 0.3143]], "relaxed_in": "r²SCAN+U (U = 2.3 eV on Co)", "before_relaxation": {"source": "a calculated one from the Materials Project", "space_group": "Cm", "cell": {"a": 4.858, "b": 14.083, "c": 5.649, "beta": 106.92}, "sites": [["Na", "2a", 0, 0, 0], ["Na", "4b", 0.0042, 0.199, 0.9991], ["Co", "2a", 0.8332, 0, 0.4865], ["Co", "4b", 0.3337, 0.3004, 0.489], ["Co", "4b", 0.3379, 0.0999, 0.4994], ["O", "2a", 0.2243, 0, 0.6699], ["O", "2a", 0.4384, 0, 0.3201], ["O", "4b", 0.2274, 0.2014, 0.673], ["O", "4b", 0.2343, 0.4003, 0.6725], ["O", "4b", 0.4383, 0.1993, 0.3113], ["O", "4b", 0.4458, 0.3996, 0.3119]]}}, "values": {"formation_energy_eV_per_atom": -1.362, "energy_above_hull_meV_per_atom": 18, "band_gap_eV": 1.68, "gap_is_direct": false, "least_direct_gap_eV": 1.71, "density_g_per_cm3": 4.65, "volume_Å3_per_atom": 10.4, "magnetic_order": "antiferromagnetic", "kind_of_order_is_decided_in_this_method": true, "net_moment_μB_per_formula_unit": 0.0, "dimensions_of_bonding": 3, "is_polar": true, "nearest_neighbours_Å": {"Co–O": 1.88, "Na–O": 2.33}, "neighbours": {"Na1 and Na2": "6 O at 2.33 to 2.47 Å [distorted NaO₆ trigonal prism]", "Co1, Co2 and Co3": "6 O at 1.88 to 1.91 Å [CoO₆ octahedron, angles 82 to 99°]", "O1 and O2": "3 Co at 1.88 to 1.90 Å and 1 Na at 2.41 to 2.47 Å", "O3, O4, O5 and O6": "3 Co at 1.88 to 1.91 Å and 2 Na at 2.33 to 2.41 Å"}, "shortest_distances_of_other_pairs_Å": {"Na–Co": 2.77, "Co–Co": 2.81, "Na–Na": 2.82}, "lowest_mixture_of_other_formulas": [{"formula": "Na2Co3O6", "space_group": "C2/m", "share_of_atoms": 0.611, "formation_energy_eV_per_atom": -1.41, "structure_is_from": "Alexandria"}, {"formula": "NaCo2O4", "space_group": "Pmmn", "share_of_atoms": 0.389, "formation_energy_eV_per_atom": -1.334, "structure_is_from": "the Materials Project"}], "energy_above_that_mixture_meV_per_atom": 18}, "notes_on_the_results": {"notes": ["Through its 6 O, Na1 shares a face with 1 Co, edges with 2 Na and 3 Co, and corners with 9 Co. Through its 6 O, Na2 shares a face with 1 Co, edges with 3 Na and 3 Co, and corners with 9 Co. Through its 6 O, Co1 shares a face with 1 Na, edges with 1 Na and 6 Co, and corners with 5 Na. Through its 6 O, Co2 shares a face with 1 Na, edges with 2 Na and 6 Co, and corners with 5 Na. Through its 6 O, Co3 shares edges with 2 Na and 6 Co, and corners with 6 Na.", "Another structure of this formula, one built by analogy with a form of Na₃Ni₅O₁₀, in space group P-1, lies 9 meV per atom below the crystal. That structure has a formation energy of −1.371 eV per atom and 10.3 Å³ per atom, and is listed with 18 atoms in its primitive cell. On its own mesh of k-points, that structure's gap is 1.6 eV in r²SCAN+U (a full calculation may find another magnetic order, and a gap that differs by about 1 eV).", "Occupations of the d shells' natural orbitals, out of 1 for each spin, with U = 2.3 eV on Co: Co1, 0.99 × 2, 0.98, 0.34, 0.33 in both spins; Co2, 0.99 × 3, 0.34 × 2 in both spins; Co3, majority 1.00 × 3, 0.56 × 2 and minority 1.00, 0.99, 0.41, 0.40, 0.16.", "The electrons with a U may settle in several states, and this is the lowest that a search found in this cell."]}, "run_times": {"relaxation_and_ground_state": ["The learned potential PET-OMat, first guess at the structure, which DFT may not use (18 atoms): 20 s on 4 vCPUs (AMD EPYC).", "r²SCAN+U single point, 33 runs: from 13 s (18 atoms, 40 k-points, light settings) to 5.8 min (18 atoms, 108 k-points, spin-polarised, light settings) on 4 vCPUs, summing to 60 min.", "r²SCAN+U single point, 4 runs (spin-polarised): from 23 s (36 atoms, 18 k-points, light settings) to 2.1 min (36 atoms, 120 k-points) on 16 vCPUs, summing to 4.4 min.", "r²SCAN+U search for the lowest filling of the orbitals, 4 runs (spin-polarised, light settings): from 75 s (36 atoms, 8 k-points) to 29 min (18 atoms, 12 k-points) on 4 vCPUs, summing to 57 min.", "r²SCAN+U relaxation, 3 runs (18 atoms, spin-polarised): from 55 s (48 k-points, 6 steps) to 23 min (108 k-points, 14 steps) on 4 vCPUs, summing to 26 min.", "r²SCAN+U relaxation (36 atoms, 120 k-points, spin-polarised, 4 steps): 5.4 min on 16 vCPUs (Intel Xeon).", "r²SCAN+U single point with band energies (36 atoms, 120 k-points, bands at 118 k-points, spin-polarised): 4.0 min on 16 vCPUs (AMD EPYC).", "r²SCAN+U single point with band energies (36 atoms, 120 k-points, bands at 46 k-points, spin-polarised): 9 s on one H100 GPU.", "Together these used 13 vCPU-hours and 9 s of an H100."]}}